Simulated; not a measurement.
{"formula": "BaMg2(PO4)2", "space_group": "P-3", "property": "effective masses", "method": {"name": "r²SCAN without spin–orbit coupling or phonons, as the bare bands' conductivity masses, averaged over each edge's carriers at 300 K", "program": "The DFT code and BoltzTraP2 26.3.1", "known_error": "We have no test on bands as narrow as its holes', whose masses depend strongly on the functional, and whose real carriers often hop as small polarons, while in our tests the electrons' masses of 12 semiconductors were 8% off HSE06's."}, "notes": ["A carrier's mass is the harmonic mean over directions.", "The distance to the next band is the least at one k-point, among the states within 0.1 eV of the edge.", "Values are capped at 50 mₑ. A heavier mass is only rough, and the interpolation's noise can make it far too light.", "Coordinates of k are in the reciprocal axes of the conventional cell.", "The remaining notes are on the crystal's structure and ground state.", "The gap in r²SCAN is typically 20 to 30% too narrow, by our tests."], "structure": {"cell": {"a": 5.338, "c": 8.069}, "sites": [["Ba", "1a", 0, 0, 0], ["Mg", "2d", "1/3", "2/3", 0.3099], ["P", "2d", "1/3", "2/3", 0.7309], ["O", "2d", "1/3", "2/3", 0.5435], ["O", "6g", 0.0337, 0.438, 0.7984]], "relaxed_in": "r²SCAN", "starting_structure": "a calculated one, made by putting other elements into a structure from the Materials Project or the Crystallography Open Database and relaxing it with the learned potential PET-OMat"}, "values": {"electron_mass_mₑ": 0.54, "electron_masses_by_direction_mₑ": {"in the ab plane": 0.54, "along c": 0.56}, "electron_density_of_states_mass_mₑ": 0.54, "effective_density_of_conduction_states_at_300_K_per_cm3": 9.8e+18, "conduction_bottom_at": "Γ", "distance_to_the_next_conduction_band_eV": 1.76, "hole_mass_mₑ": 13, "hole_masses_by_direction_mₑ": {"in the ab plane": "over 50", "along c": 5.2}, "hole_density_of_states_mass_mₑ": 26, "effective_density_of_valence_states_at_300_K_per_cm3": 3.2e+21, "valence_top_at": "near k = (0.67, −0.33, 0.07)", "distance_to_the_next_valence_band_eV": 0.0}, "ground_state": {"method": "r²SCAN", "program": "dft", "energy_above_hull_meV_per_atom": 26, "magnetic_order": "none"}, "notes_on_the_results": {"notes": ["The valence band comes within 0.02 eV of its top at Γ too.", "Holes, whose edge lies at a point near k = (0.67, −0.33, 0.07): 51 mₑ in the ab plane and 5.16 along c, with a harmonic mean of 12.9. Their band comes within 0.02 eV of that edge at Γ, where the gap counts as direct. Their density-of-states mass, with all bands and valleys, is 25.6 mₑ. At the edge's own wavevector, the next band lies 0.23 eV lower. Among the states within 0.1 eV of the edge, that vertical distance falls to zero.", "The remaining notes are on the crystal's structure and ground state.", "The crystal lies 26 meV per atom above another structure of this formula, one from OQMD in space group R-3."]}, "run_times": {"this_property": ["r²SCAN single point with band energies, 2 runs (13 atoms, 48 k-points): 6 s (bands at 1 k-point) and 11 s (bands at 52 k-points) on 4 vCPUs (AMD EPYC).", "r²SCAN single point with band energies, 4 runs (13 atoms, 48 k-points): from 9 s (bands at 149 k-points) to 17 s (bands at 320 k-points) on 16 vCPUs (AMD EPYC), summing to 52 s.", "BoltzTraP2, band interpolation and Boltzmann transport (13 atoms, 7 bands, 456 irreducible k-points): 5 s on 4 vCPUs (AMD EPYC).", "Together these used 15 vCPU-minutes."]}}